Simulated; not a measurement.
{"formula": "La2Pd2SnP", "space_group": "P-6m2", "property": "plasma frequency and Fermi velocity", "method": {"name": "r²SCAN", "program": "The DFT code and BoltzTraP2 26.3.1", "known_error": "In our tests on 28 metals, its plasma frequencies missed the measured ones by 13% in the median and were mostly too high, most of all in the magnets Fe and FeSn, at 1.7 and 2.6 times the measured."}, "notes": ["BoltzTraP2 interpolated the bands from 765 irreducible k-points. The sums over the Fermi surface are at 300 K, without spin–orbit coupling. The plasma frequency is Drude's, unscreened. All electrons are taken to have one mean free path λ, which isn't calculated. Correlations that make electrons heavier are left out."], "structure": {"cell": {"a": 4.439, "c": 8.354}, "sites": [["La", "2g", 0, 0, 0.2303], ["Pd", "1c", "1/3", "2/3", 0], ["Pd", "1f", "2/3", "1/3", 0.5], ["Sn", "1d", "1/3", "2/3", 0.5], ["P", "1e", "2/3", "1/3", 0]], "relaxed_in": "r²SCAN", "starting_structure": "a calculated one from the Open Quantum Materials Database"}, "values": {"plasma_frequency_eV": 3.05, "rms_fermi_velocity_1e5_m_per_s": 4.29, "resistivity_times_mean_free_path_1e-16_ohm_m2": 29.6, "lowest_plasma_frequency_eV": 1.19, "highest_plasma_frequency_eV": 3.64, "resistivity_times_mean_free_path_along_best_axis_1e-16_ohm_m2": 23.8, "resistivity_times_mean_free_path_along_worst_axis_1e-16_ohm_m2": 58.8}, "ground_state": {"method": "r²SCAN", "program": "dft", "energy_above_hull_meV_per_atom": 67, "magnetic_order": "none"}, "notes_on_the_results": {"notes": ["The plasma frequency is 3.64 eV in the ab plane and 1.19 along c, with a root mean square of 3.05. On their own k-mesh, these sums have 0.46 states per eV and atom at the Fermi level.", "The resistivity times λ is 23.8 × 10⁻¹⁶ Ω m² in the ab plane and 58.8 along c, with a harmonic mean of 29.6."]}, "run_times": {"this_property": ["r²SCAN single point with band energies, 2 runs (6 atoms, 405 k-points): 16 s (bands at 64 k-points) and 38 s (bands at 135 k-points) on 4 vCPUs.", "r²SCAN single point with band energies, 5 runs (6 atoms, 405 k-points): from 10 s (bands at 288 k-points) to 17 s (bands at 765 k-points) on 16 vCPUs (AMD EPYC), summing to 65 s.", "BoltzTraP2, band interpolation and Boltzmann transport, 4 runs (6 atoms): from 5 s (4 bands, 64 irreducible k-points) to 8 s (5 bands, 765 irreducible k-points) on 4 vCPUs (AMD EPYC), summing to 26 s.", "Together these used 23 vCPU-minutes."]}}